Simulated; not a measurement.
{"formula": "Sr2CrNbO6", "space_group": "C2/m", "property": "infrared spectrum", "method": {"name": "r²SCAN+U (U = 1 eV on Cr), from the harmonic vibrations at Γ and the Born charges, with those charges from Berry phases, and with the electronic permittivity in HSE06", "program": "dft", "known_error": "In our tests of r²SCAN on 200 measured infrared and Raman lines of 41 crystals, half of the frequencies were within 1.6% and nine in ten within 7%, soft ones worst, but no intensity was compared with a measurement; none of those tests was on a magnet."}, "notes": ["In our tests HSE06's electronic permittivity was 5% below the measured one in MnO, and 7 to 25% below PBEsol+U's in four oxides.", "By symmetry, the optical modes are 7Ag + 5Bg, seen in Raman spectra alone; and 6Au + 9Bu, seen in infrared spectra alone.", "Only a few kinds of bond are examined in naming a mode's motion, so it may also stretch others.", "The magnetic order has less symmetry than the atoms, and the modes are averaged over its domains, so any splitting that it causes is left out.", "The lines are at their harmonic, transverse frequencies. Stability away from Γ wasn't calculated. Intensities are areas, averaged over directions and for a mole of the formula as it's written. A relative one has the largest as 100, and is null where symmetry forbids the line. Brackets give the direction of the field that is absorbed. Only the main shares of the kinetic energy are given.", "The remaining notes are on the crystal's structure and ground state.", "In our tests on oxides, the gap in r²SCAN with a U missed measured ones by 0.5 eV on average, and was about as often too wide as too narrow.", "r²SCAN+U can choose the wrong magnetic order, or give one to a crystal that really has none."], "caution": "Some of these results are doubtful; see the notes after them.", "structure": {"cell": {"a": 9.654, "b": 5.572, "c": 5.594, "beta": 125.39}, "sites": [["Sr", "4i", 0.2503, 0, 0.7516], ["Cr", "2a", 0, 0, 0], ["Nb", "2d", 0, 0.5, 0.5], ["O", "4i", 0.2501, 0, 0.2887], ["O", "8j", 0.0198, 0.2499, 0.7696]], "relaxed_in": "r²SCAN+U (U = 1 eV on Cr)", "starting_structure": "a calculated one from the Alexandria database"}, "values": {"infrared_active_lines": 15, "strongest_line_cm-1": 322, "its_intensity_km_per_mol": 2060, "total_intensity_km_per_mol": 13526, "highest_polar_longitudinal_frequency_cm-1": 788, "lines": [{"frequency_cm-1": 47, "symmetry": "Bg", "relative_intensity": null, "raman_active": true, "kinetic_energy": "O 100%"}, {"frequency_cm-1": 47, "symmetry": "Bg", "relative_intensity": null, "raman_active": true, "kinetic_energy": "O 99%"}, {"frequency_cm-1": 126, "symmetry": "Ag", "relative_intensity": null, "raman_active": true, "kinetic_energy": "O 66%, Sr 34%"}, {"frequency_cm-1": 133, "symmetry": "Bg", "relative_intensity": null, "raman_active": true, "kinetic_energy": "Sr 98%"}, {"frequency_cm-1": 136, "symmetry": "Ag", "relative_intensity": null, "raman_active": true, "kinetic_energy": "Sr 99%"}, {"frequency_cm-1": 139, "symmetry": "Au (∥ b)", "relative_intensity": 19, "raman_active": false, "kinetic_energy": "Sr 57%, O 24%"}, {"frequency_cm-1": 142, "symmetry": "Bu (⊥ b)", "relative_intensity": 19, "raman_active": false, "kinetic_energy": "Sr 57%, O 23%"}, {"frequency_cm-1": 153, "symmetry": "Ag", "relative_intensity": null, "raman_active": true, "kinetic_energy": "Sr 66%, O 34%"}, {"frequency_cm-1": 157, "symmetry": "Bu (⊥ b)", "relative_intensity": 16, "raman_active": false, "kinetic_energy": "Sr 57%, O 20%"}, {"frequency_cm-1": 275, "symmetry": "Au (∥ b)", "relative_intensity": 1, "raman_active": false, "kinetic_energy": "O 98%"}, {"frequency_cm-1": 280, "symmetry": "Au (∥ b)", "relative_intensity": 2, "raman_active": false, "kinetic_energy": "O 99%"}, {"frequency_cm-1": 302, "symmetry": "Bu (⊥ b)", "relative_intensity": 8, "raman_active": false, "kinetic_energy": "O 96%"}, {"frequency_cm-1": 317, "symmetry": "Bu (⊥ b)", "relative_intensity": 89, "raman_active": false, "kinetic_energy": "O 52%, Nb 44%"}, {"frequency_cm-1": 320, "symmetry": "Au (∥ b)", "relative_intensity": 89, "raman_active": false, "kinetic_energy": "O 51%, Nb 47%"}, {"frequency_cm-1": 322, "symmetry": "Bu (⊥ b)", "relative_intensity": 100, "raman_active": false, "kinetic_energy": "O 51%, Nb 45%"}, {"frequency_cm-1": 374, "symmetry": "Au (∥ b)", "relative_intensity": 13, "raman_active": false, "kinetic_energy": "Cr 78%, Nb 15%"}, {"frequency_cm-1": 376, "symmetry": "Bu (⊥ b)", "relative_intensity": 14, "raman_active": false, "kinetic_energy": "Cr 76%, Nb 17%"}, {"frequency_cm-1": 377, "symmetry": "Bu (⊥ b)", "relative_intensity": 17, "raman_active": false, "kinetic_energy": "Cr 75%, Nb 17%"}, {"frequency_cm-1": 423, "symmetry": "Bg", "relative_intensity": null, "raman_active": true, "kinetic_energy": "O 99%"}, {"frequency_cm-1": 430, "symmetry": "Ag", "relative_intensity": null, "raman_active": true, "kinetic_energy": "O 100%"}, {"frequency_cm-1": 433, "symmetry": "Ag", "relative_intensity": null, "raman_active": true, "kinetic_energy": "O 100%"}, {"frequency_cm-1": 566, "symmetry": "Au (∥ b)", "relative_intensity": 92, "raman_active": false, "kinetic_energy": "O 97%", "motion": "stretches Nb–O and Cr–O"}, {"frequency_cm-1": 568, "symmetry": "Bu (⊥ b)", "relative_intensity": 90, "raman_active": false, "kinetic_energy": "O 97%", "motion": "stretches Nb–O and Cr–O"}, {"frequency_cm-1": 575, "symmetry": "Bu (⊥ b)", "relative_intensity": 87, "raman_active": false, "kinetic_energy": "O 97%", "motion": "stretches Nb–O and Cr–O"}, {"frequency_cm-1": 615, "symmetry": "Ag", "relative_intensity": null, "raman_active": true, "kinetic_energy": "O 100%", "motion": "stretches Nb–O and Cr–O"}, {"frequency_cm-1": 616, "symmetry": "Bg", "relative_intensity": null, "raman_active": true, "kinetic_energy": "O 100%", "motion": "stretches Nb–O and Cr–O"}, {"frequency_cm-1": 830, "symmetry": "Ag", "relative_intensity": null, "raman_active": true, "kinetic_energy": "O 100%", "motion": "stretches Nb–O and Cr–O"}]}, "ground_state": {"method": "r²SCAN+U", "program": "dft", "energy_above_hull_meV_per_atom": 0, "magnetic_order": "antiferromagnetic"}, "notes_on_the_results": {"notes": ["The second strongest line, at 566 cm⁻¹, is 92% as strong as the strongest, so a small error could make them change places.", "The Born charges, as means over directions and each element's atoms, are 2.55 for Sr, 3.94 for Cr, 7.38 for Nb and −2.74 for O. A line's dipole needn't follow from the mean Born charges, since their principal values run from −4.78 to −1.69 for O."]}, "run_times": {"this_property": ["r²SCAN+U finite-difference Γ-point phonons with their ground state (20 atoms, 64 k-points, spin-polarised): 11 min on 16 vCPUs (Intel Xeon).", "r²SCAN+U single point with Berry-phase polarisation, 31 runs (20 atoms, 144 k-points, spin-polarised): 23 to 98 s each on 16 vCPUs, summing to 28 min.", "HSE06 single point (20 atoms, 24 k-points, spin-polarised): 44 s on 16 vCPUs (Intel Xeon).", "HSE06 DFPT permittivity and Born charges with their ground state (20 atoms, 24 k-points, further k-points of its own for the field's response, spin-polarised): 17 min on 32 vCPUs (Intel Xeon).", "Together these used 20 vCPU-hours."]}}